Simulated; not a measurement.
{"formula": "Ni2ZnP2", "space_group": "C2/m", "property": "Bader charges", "method": {"name": "r²SCAN, with Bader's analysis of the density", "program": "our DFT code", "known_error": "In our tests on over 100 crystals, our DFT code's and VASP's mean charges of an element differed by 0.01 e in the median, and by about 0.3 e at most, in perchlorates, where our DFT code's match a calculation with all the electrons."}, "notes": ["A Bader charge is not an oxidation state: in a salt it's usually smaller, and in an alloy it also counts how the atoms share the space.", "Our own script averages the atoms' charges, and gives any maximum of the density on a bond between two like atoms of a non-metal or metalloid to those atoms.", "Electrons between the atoms, as in an electride, count as an atom's unless the density has a maximum there."], "structure": {"cell": {"a": 5.095, "b": 6.08, "c": 4.473, "beta": 110.75}, "sites": [["Ni", "4g", 0, 0.2057, 0], ["Zn", "2c", 0, 0, 0.5], ["P", "4i", 0.3864, 0, 0.2379]], "relaxed_in": "r²SCAN", "starting_structure": "a calculated one from the Alexandria database"}, "values": {"mean_charges_e": {"Ni": 0.04, "Zn": 0.6, "P": -0.34}, "mean_basin_volumes_Å3": {"Ni": 11.1, "Zn": 12.6, "P": 15.0}}, "ground_state": {"method": "r²SCAN", "program": "our DFT code", "energy_above_hull_meV_per_atom": 99, "magnetic_order": "none"}, "run_times": {"this_property": ["Our DFT code, r²SCAN single point with Bader charges (5 atoms, 1,400 k-points): 28 s on 4 vCPUs (AMD EPYC)."]}}